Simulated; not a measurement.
{"material": "amorphous SiO₂/largely crystalline HfO₂ with an oxide layer of 50% Ta and 50% Zr, at 10.9×10¹⁴ cations/cm²", "family": "thinner and thicker dipole layers between amorphous silica and largely crystalline hafnia", "design": {"dopant": "Ta", "codopant": "Zr", "share": 50, "cations": 12}, "added_cations_1e14_per_cm2": {"Ta": 5.44, "Zr": 5.44}, "method": "Learned potentials made this structure. NEP89 quenched the two films, and PET-MAD relaxed them, and then, with every mass set to 25 u, melted the middle of the stack at 5000 K, held it at 3200 K for 4.5 ps, cooled it to 1400 K in 9 ps and then to 100 K, and relaxed it. r²SCAN at 500 eV (PAW, Γ point, dipole correction) then relaxed it for up to 12 steps, towards 0.12 eV/Å. Atoms tagged 0 stayed where the potentials put them, and those tagged 2 moved as one body. The undoped stacks' and crystalline oxides' values were calculated beforehand in the DFT code, with the same PAW files. A threshold shift is the vacuum step of a blank, which is the same stack with a layer of HfO₂, less this stack's. The blank's layer has as many cations as this one. What HSE06 adds to the blank is taken from a blank with eight. No cell was tested for whether bonds still join the silica to the hafnia.", "check_against_measurements": "At this dose the method failed its check. With La, Al and Y, mean shifts from the blank were 0.37 V off, where predicting no shift gives 0.29, though the three came out in the measured order. From the stack with no layer, which wasn't the check's zero, they were 0.20 V off. The measured values were interpolated or scaled from other doses, and the other elements and quantities are unchecked at this one. Measured with Ta alone, in other stacks: about +0.1 V from a cap of unknown dose (Sato et al., VLSI Symposium 2008). No measured shift was compared for Zr.", "limits": "There is no silicon channel, gate metal or fixed charge, and the layer was put at the interface by hand. The potentials have no explicit long-range electrostatics. PET-MAD's energies favour large dipoles more than r²SCAN's do, so it probably exaggerates differences between layers. The slab's free faces can set its gap. The melt's height is fixed by an assumed volume for each oxide, which the added thickness mostly repeats.", "note": "This is one small glass. Its step scatters from glass to glass by 0.6 to 1.2 V, depending on the layer, so only the mean of many is a prediction. A state's shares are as the DFT code divides it among the atoms, and another division would give other shares.", "zero_of_the_shifts": "The blank only adds HfO₂ to HfO₂, which should shift nothing, yet its vacuum step lies 0.41 ± 0.05 V from that of the stack with no layer, for an unknown cause. So the zero of these shifts is unsure by about that much, and those from the blank were mostly more negative than the measured ones. This layer's mean shift is negative from the blank and positive from the stack with no layer, so the calculation doesn't show which way it moves a threshold.", "threshold_shift_of_all_cells_V": {"mean": -0.177, "standard_error": 0.065, "cells": 128, "mean_from_the_stack_with_no_layer": 0.232}, "r2SCAN": {"vacuum_step_hafnia_less_silica_eV": -1.901, "slab_gap_eV": 3.765, "highest_filled_state_shares": {"O": 0.95, "Si": 0.0, "Hf": 0.02, "Ta": 0.01, "Zr": 0.01}, "lowest_empty_state_shares": {"O": 0.37, "Si": 0.0, "Hf": 0.04, "Ta": 0.56, "Zr": 0.03}, "threshold_shift_V": -0.144, "largest_force_left_eV_per_angstrom": 0.565, "dopants": {"Ta": {"effective_coordination_number": 5.84, "oxygen_bond_angstrom": 1.998, "share_of_its_oxygens_on_Si": 0.11, "share_of_its_oxygens_on_Hf": 0.52}, "Zr": {"effective_coordination_number": 4.99, "oxygen_bond_angstrom": 2.057, "share_of_its_oxygens_on_Si": 0.29, "share_of_its_oxygens_on_Hf": 0.42}}, "Si_O_Si_bridges": 43, "oxygens_on_one_Si": 10, "O_O_bonds": 0}, "structure_from_the_learned_potentials": {"cell_angstrom": [10.5, 10.5, 31.0], "elements": "O O O O Si O O Si O O O Si O O Si O O Si O O O O O O O O O O Si O Si O Si O O Si O Si O O O O Si O Si O O Si O O Si Si Si O O Si O O O O O Si Si O Si Si O Si Si Si O O O O O O O O O O Hf Hf Hf Hf Hf O Hf O O Hf Hf O O O O O O O O Hf O O O Hf Hf O Hf O O Hf Hf O Hf O O Hf O O O O O O Hf O O Hf Hf Hf O O Hf Hf Hf O Hf O O O O O O O O O O Ta O O Ta O Zr O O O O O O Zr O O Zr O O Ta O O O O Ta O O O Zr O O Ta Ta O O O Zr O Zr", "tags": "010000101011000010001100101101100111011101101010101010001111111000110110212121212221211122121222221122121221111222212111122112112111222211111221111111111111111111111111111111111111111", "positions_angstrom": [[1.927, 1.31, 7.774], [9.597, 2.662, 14.141], [3.949, 4.829, 6.002], [0.362, 1.265, 5.653], [1.901, 1.433, 6.141], [4.692, 8.739, 5.518], [5.956, 6.71, 11.62], [2.369, 4.428, 6.132], [6.446, 0.514, 11.942], [0.579, 6.617, 7.576], [0.509, 8.939, 12.001], [5.46, 7.114, 13.099], [9.398, 4.539, 7.354], [5.057, 4.369, 8.203], [8.849, 8.543, 6.198], [2.846, 0.21, 5.626], [10.093, 0.89, 12.206], [0.757, 1.27, 8.89], [10.086, 7.746, 5.477], [2.122, 8.178, 5.997], [9.102, 3.197, 11.338], [9.471, 6.872, 12.739], [7.41, 8.107, 5.565], [7.438, 3.297, 8.579], [5.903, 3.926, 10.722], [5.612, 6.641, 6.812], [4.966, 7.809, 9.507], [3.914, 6.661, 13.251], [5.364, 5.053, 6.772], [1.489, 6.426, 12.071], [4.722, 3.6, 11.77], [6.166, 9.104, 7.636], [8.04, 3.655, 7.102], [3.439, 4.604, 11.671], [0.05, 5.008, 9.714], [8.968, 8.371, 9.432], [9.86, 1.13, 8.086], [0.038, 3.691, 10.651], [4.346, 2.097, 11.306], [0.687, 2.664, 9.628], [2.357, 2.89, 5.579], [9.298, 9.825, 10.108], [6.296, 7.095, 10.11], [6.804, 4.389, 6.291], [2.746, 5.594, 12.79], [1.598, 4.3, 7.588], [3.881, 10.329, 12.281], [5.981, 8.136, 6.329], [9.685, 2.003, 17.053], [1.528, 5.65, 5.378], [4.948, 0.59, 11.29], [9.491, 1.085, 6.498], [6.319, 4.285, 9.246], [8.904, 10.156, 6.047], [3.611, 9.394, 7.824], [0.962, 7.053, 6.059], [5.364, 3.791, 13.247], [10.058, 7.4, 10.198], [7.495, 8.153, 10.045], [1.127, 0.201, 10.053], [6.875, 5.814, 9.307], [9.976, 2.488, 12.588], [3.647, 0.313, 13.824], [8.875, 8.168, 7.772], [4.966, 9.235, 8.715], [0.256, 5.11, 8.092], [2.385, 4.743, 14.128], [0.183, 7.356, 11.728], [3.306, 9.262, 6.225], [0.008, 10.221, 11.135], [5.01, 10.447, 9.792], [8.444, 2.309, 6.278], [2.393, 6.538, 25.56], [2.338, 0.113, 21.905], [2.389, 1.288, 25.563], [4.198, 10.416, 20.035], [5.891, 8.978, 25.619], [9.374, 5.379, 22.009], [4.138, 1.328, 23.609], [1.608, 1.567, 16.416], [9.392, 5.167, 24.089], [4.141, 2.581, 25.193], [0.642, 7.83, 25.19], [9.409, 9.294, 20.055], [7.64, 7.831, 25.19], [2.779, 1.69, 13.87], [0.654, 6.669, 21.459], [2.199, 2.653, 21.515], [7.64, 1.331, 23.608], [0.641, 2.58, 25.191], [0.579, 1.485, 21.506], [2.392, 8.978, 25.622], [1.916, 9.969, 18.092], [0.643, 4.052, 23.802], [0.637, 1.329, 23.607], [2.391, 3.729, 25.62], [9.39, 6.535, 25.561], [7.638, 6.58, 23.606], [4.193, 5.338, 19.721], [5.985, 4.077, 19.589], [5.889, 6.537, 25.561], [9.391, 3.726, 25.614], [2.488, 5.376, 21.772], [2.393, 10.417, 24.094], [3.22, 9.386, 16.68], [5.891, 1.288, 25.563], [5.891, 5.167, 24.09], [0.662, 8.029, 19.94], [2.41, 7.352, 16.756], [7.69, 1.216, 21.519], [2.508, 4.048, 19.981], [7.641, 9.303, 23.803], [5.891, 10.417, 24.093], [9.392, 8.975, 25.614], [5.892, 3.729, 25.617], [7.584, 6.775, 21.451], [4.139, 6.578, 23.604], [0.626, 0.112, 20.009], [7.2, 3.025, 15.715], [7.441, 2.964, 20.568], [7.458, 0.488, 15.55], [4.141, 4.051, 23.803], [4.141, 7.829, 25.191], [9.624, 9.98, 18.0], [9.48, 2.753, 22.086], [7.641, 2.581, 25.191], [4.14, 6.7, 21.384], [5.655, 9.192, 19.351], [4.141, 9.301, 23.804], [2.402, 7.882, 21.761], [2.303, 9.258, 20.218], [3.997, 1.374, 21.484], [9.393, 10.416, 24.091], [0.645, 9.303, 23.804], [2.391, 5.166, 24.09], [7.64, 4.053, 23.802], [5.842, 0.637, 22.018], [2.301, 5.155, 18.03], [5.906, 5.481, 21.891], [5.946, 7.946, 21.051], [0.521, 4.876, 20.219], [9.391, 1.284, 25.563], [0.64, 6.578, 23.606], [9.302, 7.87, 21.593], [8.265, 8.817, 14.523], [0.943, 6.042, 16.829], [0.5, 4.3, 16.097], [5.969, 2.824, 18.157], [8.738, 6.906, 14.488], [0.792, 3.408, 12.11], [5.8, 1.517, 16.592], [5.671, 8.659, 13.454], [4.458, 3.006, 20.472], [3.798, 7.878, 19.658], [10.401, 6.931, 15.368], [1.939, 2.409, 18.868], [4.767, 5.611, 16.113], [4.106, 6.388, 17.755], [6.208, 5.826, 18.298], [6.644, 10.168, 17.812], [6.803, 10.202, 13.722], [4.824, 8.348, 17.508], [2.97, 9.68, 14.751], [8.087, 6.246, 18.063], [4.222, 0.508, 17.075], [10.08, 2.372, 19.728], [4.464, 3.028, 15.775], [10.137, 6.483, 18.02], [0.767, 1.192, 18.03], [8.397, 5.084, 14.959], [9.421, 0.105, 21.907], [6.556, 6.382, 14.078], [5.984, 4.514, 14.97], [7.966, 5.304, 19.983], [7.935, 7.38, 16.552], [9.115, 3.392, 15.942], [9.315, 3.899, 20.595], [5.151, 0.646, 14.476], [8.014, 7.824, 19.28], [8.578, 4.483, 17.54], [8.152, 9.524, 16.729], [7.527, 10.214, 20.208], [2.558, 3.04, 15.252]]}, "structure_after_r2SCAN": {"cell_angstrom": [10.5, 10.5, 31.0], "elements": "O O O O Si O O Si O O O Si O O Si O O Si O O O O O O O O O O Si O Si O Si O O Si O Si O O O O Si O Si O O Si O O Si Si Si O O Si O O O O O Si Si O Si Si O Si Si Si O O O O O O O O O O Hf Hf Hf Hf Hf O Hf O O Hf Hf O O O O O O O O Hf O O O Hf Hf O Hf O O Hf Hf O Hf O O Hf O O O O O O Hf O O Hf Hf Hf O O Hf Hf Hf O Hf O O O O O O O O O O Ta O O Ta O Zr O O O O O O Zr O O Zr O O Ta O O O O Ta O O O Zr O O Ta Ta O O O Zr O Zr", "tags": "010000101011000010001100101101100111011101101010101010001111111000110110212121212221211122121222221122121221111222212111122112112111222211111221111111111111111111111111111111111111111", "positions_angstrom": [[1.927, 1.31, 7.774], [9.164, 2.683, 13.912], [3.949, 4.829, 6.002], [0.362, 1.265, 5.653], [1.901, 1.433, 6.141], [4.692, 8.739, 5.518], [5.868, 6.548, 11.53], [2.369, 4.428, 6.132], [6.352, 0.635, 11.756], [0.579, 6.617, 7.576], [0.336, 8.906, 12.008], [5.398, 7.002, 12.989], [9.398, 4.539, 7.354], [5.057, 4.369, 8.203], [8.849, 8.543, 6.198], [2.846, 0.21, 5.626], [9.94, 0.854, 12.166], [0.757, 1.27, 8.89], [10.086, 7.746, 5.477], [2.122, 8.178, 5.997], [9.009, 3.11, 11.102], [9.261, 6.757, 12.575], [7.41, 8.107, 5.565], [7.438, 3.297, 8.579], [5.814, 3.932, 10.693], [5.612, 6.641, 6.812], [4.951, 7.83, 9.527], [3.832, 6.661, 13.17], [5.364, 5.053, 6.772], [1.365, 6.432, 12.076], [4.614, 3.613, 11.728], [6.166, 9.104, 7.636], [8.04, 3.655, 7.102], [3.278, 4.563, 11.747], [0.041, 5.0, 9.708], [8.915, 8.361, 9.412], [9.86, 1.13, 8.086], [-0.007, 3.66, 10.596], [4.193, 2.144, 11.197], [0.777, 2.664, 9.641], [2.357, 2.89, 5.579], [9.202, 9.823, 10.075], [6.27, 7.054, 10.075], [6.804, 4.389, 6.291], [2.606, 5.621, 12.819], [1.598, 4.3, 7.588], [3.799, 10.295, 12.012], [5.981, 8.136, 6.329], [9.496, 1.491, 16.574], [1.528, 5.65, 5.378], [4.852, 0.671, 11.116], [9.491, 1.085, 6.498], [6.312, 4.27, 9.237], [8.904, 10.156, 6.047], [3.611, 9.394, 7.824], [0.962, 7.053, 6.059], [5.29, 3.76, 13.19], [10.024, 7.397, 10.136], [7.461, 8.12, 10.074], [1.05, 0.176, 10.06], [6.879, 5.798, 9.264], [9.744, 2.458, 12.446], [3.502, 0.235, 13.553], [8.875, 8.168, 7.772], [4.966, 9.235, 8.715], [0.256, 5.11, 8.092], [2.148, 4.897, 14.225], [0.044, 7.32, 11.696], [3.306, 9.262, 6.225], [-0.096, 10.192, 11.109], [5.009, 10.54, 9.644], [8.444, 2.309, 6.278], [2.265, 6.234, 25.04], [2.241, -0.171, 21.425], [2.261, 0.985, 25.043], [4.056, 10.115, 19.563], [5.762, 8.674, 25.098], [9.219, 5.051, 21.423], [4.01, 1.024, 23.088], [1.514, 1.474, 16.204], [9.263, 4.863, 23.568], [4.013, 2.278, 24.673], [0.514, 7.526, 24.67], [9.316, 8.95, 19.676], [7.512, 7.527, 24.67], [2.646, 1.618, 13.654], [0.517, 6.308, 20.957], [2.117, 2.416, 21.22], [7.512, 1.027, 23.088], [0.513, 2.276, 24.671], [0.497, 1.26, 20.987], [2.263, 8.675, 25.102], [1.776, 9.667, 17.662], [0.514, 3.748, 23.282], [0.509, 1.026, 23.086], [2.263, 3.426, 25.1], [9.262, 6.231, 25.04], [7.51, 6.276, 23.086], [4.1, 5.08, 19.242], [5.851, 3.806, 19.165], [5.761, 6.233, 25.04], [9.263, 3.422, 25.094], [2.362, 5.085, 21.259], [2.265, 10.113, 23.574], [3.123, 9.123, 16.289], [5.762, 0.984, 25.043], [5.763, 4.863, 23.569], [0.547, 7.66, 19.464], [2.275, 7.131, 16.459], [7.594, 0.927, 21.008], [2.427, 3.709, 19.574], [7.512, 9.0, 23.282], [5.763, 10.113, 23.573], [9.263, 8.671, 25.094], [5.763, 3.425, 25.097], [7.488, 6.483, 20.946], [4.011, 6.274, 23.083], [0.524, -0.274, 19.64], [7.054, 2.89, 15.602], [7.278, 2.672, 20.103], [7.337, 0.438, 15.156], [4.012, 3.748, 23.283], [4.012, 7.525, 24.67], [9.602, 9.715, 17.689], [9.365, 2.452, 21.43], [7.513, 2.278, 24.671], [4.038, 6.423, 20.909], [5.552, 8.957, 18.893], [4.013, 8.998, 23.284], [2.28, 7.58, 21.311], [2.185, 8.931, 19.793], [3.871, 1.085, 20.997], [9.264, 10.113, 23.571], [0.517, 8.999, 23.284], [2.263, 4.862, 23.57], [7.512, 3.749, 23.281], [5.729, 0.354, 21.496], [2.237, 4.752, 17.486], [5.772, 5.187, 21.393], [5.811, 7.651, 20.558], [0.417, 4.497, 19.694], [9.263, 0.981, 25.043], [0.512, 6.274, 23.086], [9.208, 7.566, 21.199], [8.273, 8.752, 14.226], [0.902, 5.728, 16.279], [0.278, 3.933, 15.78], [5.782, 2.448, 17.86], [8.546, 6.857, 14.36], [0.586, 3.409, 12.132], [5.624, 1.274, 16.256], [5.644, 8.551, 13.258], [4.307, 2.763, 20.052], [3.664, 7.58, 19.184], [10.343, 6.717, 14.962], [1.795, 1.926, 18.754], [4.418, 5.56, 15.618], [3.957, 6.165, 17.387], [6.154, 5.339, 17.571], [6.555, 10.0, 17.388], [6.722, 10.158, 13.41], [4.766, 8.096, 17.085], [2.81, 9.549, 14.396], [8.032, 5.891, 17.553], [4.067, 0.238, 16.754], [9.89, 1.911, 19.156], [4.308, 2.897, 15.616], [10.047, 6.108, 17.454], [0.601, 0.812, 17.706], [8.19, 5.157, 15.526], [9.31, -0.183, 21.422], [6.547, 6.247, 13.944], [5.852, 4.425, 14.96], [7.735, 5.04, 19.486], [7.936, 7.447, 16.295], [8.951, 3.09, 15.832], [9.158, 3.597, 19.869], [5.009, 0.53, 14.195], [7.95, 7.39, 18.877], [8.693, 3.9, 17.697], [8.149, 9.529, 16.349], [7.422, 9.849, 19.755], [2.415, 2.924, 15.087]]}, "run_times": ["melt and quench of 2 cells with the learned potential PET-MAD, 64 runs (183 atoms): 2,191 to 5,471 s each on 4 vCPUs (AMD EPYC, Intel Xeon).", "r²SCAN relaxation, 128 runs (183 atoms): 156 to 1,100 s each on 16 vCPUs (AMD EPYC, Intel Xeon).", "HSE06 single point, 4 runs (183 atoms): 549 to 808 s each on 16 vCPUs (AMD EPYC)."]}